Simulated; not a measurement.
{"subject": "Diffusion of one Rh adatom on Rh(111) with Cr in a quarter of its top layer", "series": ["Rh adatoms on Rh(111), with a solute in a quarter of its top layer, in which the solute changes"], "substrate": "The cell has Cr₄Rh₆₀ and one adatom, in 10.69 × 10.69 Å at 60°, and is 22.1 Å high. It was cut from the fcc crystal (a = 3.780 Å in PBEsol), with close-packed rows along x, and its lowest 32 atoms are held. The added element's arrangement is a chosen model, p(2×2), and wasn't compared with others, such as mixed, clustered or misfitted ones. In PBEsol the slab's moments of over 0.3 μB are all parallel. The clean slab was relaxed in each semilocal method, also from one random shake, which found nothing lower by over 0.02 eV. No other reconstruction was tried, whatever the real face does.", "method": {"PBEsol": "Plane-wave PAW in the DFT code, with a cutoff of 420 eV (the middle of a smooth one), 3 × 3 k-points centred on Γ, Gaussian smearing of 0.15 eV extrapolated to zero, and a dipole correction. Spin is collinear, with a free moment. Each site and saddle is converged to 0.03 eV/Å on DFT's own forces, and each saddle's DFT curvature along its path is negative or nearly zero, unless a doubt says otherwise. Forces had an SCF tolerance of 1e-6 eV an atom, which is looser than the default. Each energy had the default, and the program's search for lower electronic states. In a magnetic slab that search keeps the order of the slab's moments.", "r²SCAN+rVV10": "Converged in the same way at its own lattice constant (+0.2%), with a cutoff of 510 eV. Its points began at PBEsol's, and it had no search of its own for other sites or paths.", "RPBE": "Converged in the same way at its own lattice constant (+1.9%), with a cutoff of 420 eV. Its points began at PBEsol's, and it had no search of its own for other sites or paths.", "search": "The learned potential PET-OMat-S v1.0.0, corrected to this case's 18 PBEsol points, proposed the structures. From 9 unlike places it found 3 sites and traced 5 paths between sites, and 2 exchanges with one surface atom, of which DFT followed the lowest if it came within about 0.6 eV of the hops. Every energy here is DFT's, but which sites a saddle joins, and the stability of each point in other directions, rest on that corrected potential. An exchange that DFT didn't follow can still end far below the adatom's lowest site.", "left_out": "The energies have no zero-point or thermal part, and no spin–orbit coupling. The cell is neutral, and the surface has no defects but those named."}, "known_errors": ["No measurement on a strained, capped, alloyed or partly covered metal was compared. Against 87 measured barriers on flat faces, mostly of metals, r²SCAN+rVV10's median error is 26% (0.08 eV), more often too high than too low, which misses our mark of 20%. Between cases that share an adatom or a substrate and differ by over 0.1 eV, it has the right order in 169 of 186 pairs, with a mean error of 47% of the mean difference. The measurements have errors too, and those of different laboratories sometimes differ severalfold. On the 67 that all three have, the median errors are 25% in r²SCAN+rVV10, 26% in PBEsol and 19% in RPBE.", "Against 26 measured adsorption energies of metal atoms, nearly all on metals, r²SCAN+rVV10's median error is 26% (0.53 eV; always guessing the measured median gives 15%), and it binds too strongly in 21. That misses our mark of 10%.", "A harder search from other starts, begun on another potential, was made for 24 random cases of this sort. It changed none of 31 barriers by over 0.03 eV, and 2 more had a value in only one of the searches. Rearranged structures are only met by chance, and it met one over 0.1 eV below the usual search's lowest in 1 of those cases. In one its lowest site was 1.6 eV (20%) higher.", "In 15 random cases on flat metals, two more layers with a finer k-mesh and more vacuum changed barriers by a mean of 0.01 eV (2% of their mean size) and at most 0.03 eV, and adsorption energies by a mean of 0.04 eV (1% or less of their mean size) and at most 0.14 eV. In 1 case the larger cell gave no barrier. In one more the two cells' lowest sites were unlike structures, 2.8 eV apart.", "In 11 random cases on flat metals, a wider cell changed barriers by a mean of 0.01 eV (3% of their mean size) and at most 0.07 eV, and adsorption energies by a mean of 0.04 eV (1% of their mean size) and at most 0.11 eV. In one more the two cells' lowest sites were unlike structures, 1.1 eV apart."], "meanings": "An adsorption energy is from the clean slab and the free atom, and is negative where the atom binds. A barrier for hopping is the highest saddle on the lowest route that was found from the adatom's lowest site to a copy of it, less that site's energy. A structure counts as rearranged, and not as a site, if an atom of the slab has left its place, or if the adatom lies over 2 Å below where it would touch the slab from above (by covalent radii).", "doubts": ["Some of these results are doubtful; see the notes after them."], "energies_eV": {"barrier for hopping, in the easiest direction": {"PBEsol": 0.81, "r²SCAN+rVV10": 0.209, "RPBE": 0.467}, "adsorption energy": {"PBEsol": -5.725, "r²SCAN+rVV10": -4.319, "RPBE": -4.11}}, "agreement_between_methods": ["The barrier for hopping spans 0.601 eV among these 3 methods, or 121% of their mean size.", "The adsorption energy spans 1.615 eV among these 3 methods, or 34% of their mean size.", "They agree on the sign of each energy that more than one of them gives."], "rates_per_second": {"about": "At 25, 100, 250 and 400 °C, for crossing one copy of that saddle from the site that its barrier counts from, by transition-state theory with no tunnelling or recrossing. Every method takes PBEsol's prefactors, which treat the adatom alone, on a held slab, as a quantum harmonic oscillator. The prefactors haven't been checked against measurements, and an error of 0.1 eV in a barrier changes a rate 49-fold at 25 °C and 5.6-fold at 400 °C.", "hopping, in the easiest direction": {"prefactor": "2.0e12, 2.0e12, 2.0e12, 2.0e12 (from vibrations of 2.2, 3.1 and 6.1 THz at the site, and 3.5 and 5.9 THz across the saddle)", "PBEsol": "4.1e-2, 2.3e1, 3.2e4, 1.8e6", "r²SCAN+rVV10": "6.0e8, 3.1e9, 2.0e10, 5.5e10", "RPBE": "2.6e4, 1.0e6, 6.4e7, 6.5e8", "fastest_over_slowest": "1.4e10, 1.3e8, 6.2e5, 3.2e4"}}, "routes_in_PBEsol": {"barrier for hopping, in the easiest direction": "Routes of this height span the whole plane. On the corrected potential one of them has 3 moves, of 1.6, 2.2 and 2.2 Å, and advances by (5.4, 0.0) Å."}, "sites_and_saddles_in_PBEsol": {"lowest site": {"place": "0.6 Å from an hcp hollow (above an atom of the second layer)", "nearest_neighbours_A": "1 Cr at 2.11", "height_over_the_clean_slab's_outermost_atom_A": 1.61, "most_displaced_atom_of_the_slab": "Cr, by 0.26 Å", "adatom's_Bader_charge_e": -0.17, "adatom's_Hirshfeld_moment_muB_along_the_top_layer's": -0.08, "change_in_the_work_function_eV": -0.28, "atoms_around_the_adatom_A": "Rh 0.00 0.00 0.00; Cr 1.04 0.60 -1.73; Rh -1.95 0.49 -1.59; Rh -0.55 -1.94 -1.59; Rh -0.52 2.74 -1.59; Rh 2.11 -1.82 -1.59; Rh -0.51 -0.29 -3.71; Rh 2.15 2.77 -1.60; Rh 3.48 0.48 -1.60; Rh -3.23 -1.86 -1.62"}, "saddle of the hop": {"energy_over_the_lowest_site_eV": 0.81, "place": "a bridge", "nearest_neighbours_A": "2 Rh at 2.39", "height_over_the_clean_slab's_outermost_atom_A": 1.9, "most_displaced_atom_of_the_slab": "Rh, by 0.11 Å", "adatom's_Bader_charge_e": -0.09, "adatom's_Hirshfeld_moment_muB_along_the_top_layer's": 0.11, "change_in_the_work_function_eV": -0.38, "adatom's_rough_share_of_the_motion_along_the_path": 0.93, "atoms_around_the_adatom_A": "Rh 0.00 0.00 0.00; Rh 0.71 1.26 -1.90; Rh -0.74 -1.24 -1.90; Rh 1.93 -1.12 -1.84; Cr -2.01 1.16 -1.86; Cr 3.32 1.19 -1.95; Cr 0.63 -3.47 -1.95; Rh -0.70 3.52 -1.89; Rh -3.40 -1.15 -1.89; Rh -0.72 0.42 -4.04"}, "other site 1": {"energy_over_the_lowest_site_eV": 0.652, "place": "an fcc hollow (above no atom of the second layer)", "nearest_neighbours_A": "3 Rh at 2.46", "height_over_the_clean_slab's_outermost_atom_A": 1.94, "most_displaced_atom_of_the_slab": "Rh, by 0.05 Å", "adatom's_Bader_charge_e": -0.03, "adatom's_Hirshfeld_moment_muB_along_the_top_layer's": 0.32, "change_in_the_work_function_eV": -0.4, "atoms_around_the_adatom_A": "Rh 0.00 0.00 0.00; Rh 1.36 -0.79 -1.89; Rh -1.36 -0.79 -1.89; Rh 0.00 1.57 -1.89; Cr 2.68 1.55 -1.97; Cr 0.00 -3.10 -1.97; Cr -2.68 1.55 -1.97"}}, "clean_surface": {"work_function_eV": {"PBEsol": 5.15, "r²SCAN+rVV10": 5.03, "RPBE": 4.77}, "top_layer's_d_band_centre_from_the_Fermi_level_eV": {"PBEsol": {"Cr": -0.08, "Rh": -1.85}}, "largest_Hirshfeld_moment_of_an_atom_muB": {"PBEsol": 2.49, "r²SCAN+rVV10": 3.35, "RPBE": 3.0}}, "free_atom": {"moment_muB": {"PBEsol": 3.0, "r²SCAN+rVV10": 3.0, "RPBE": 3.0}}, "notes_on_the_results": {"doubts": ["For the lowest site and saddle of the hop, the program warned in r²SCAN+rVV10 that it couldn't confirm the electronic state as the lowest.", "For the lowest site, saddle of the hop and clean slab, the program warned in RPBE that it couldn't confirm the electronic state as the lowest."]}, "run_times": ["r²SCAN+rVV10 relaxation of a bulk metal in the DFT code (1 atoms): 9 s on 8 vCPUs (AMD EPYC).", "r²SCAN+rVV10 relaxation of a clean slab (64 atoms): 424 s on 16 vCPUs (AMD EPYC).", "PBEsol relaxation of a bulk metal in the DFT code (1 atoms): 8 s on 8 vCPUs (AMD EPYC).", "PBEsol relaxation of a clean slab, 2 runs (64 atoms): 84 to 246 s each on 16 vCPUs (AMD EPYC, Intel Xeon).", "search for sites and paths on the learned potential PET-OMat-S v1.0.0 (65 atoms): 214 s on 8 vCPUs (AMD EPYC).", "PBEsol single points that steer the search in the DFT code, 6 runs (65 atoms): 133 to 358 s each on 16 vCPUs (AMD EPYC, Intel Xeon).", "search for sites and paths on the learned potential PET-OMat-S v1.0.0, corrected to the DFT points so far, 3 runs (65 atoms): 110 to 224 s each on 8 vCPUs (AMD EPYC).", "PBEsol points that settle a minimum, and its search for lower states, in the DFT code, 2 runs (65 atoms): 227 to 372 s each on 16 vCPUs (AMD EPYC).", "PBEsol points that settle a saddle, and its search for lower states, in the DFT code (65 atoms): 455 s on 16 vCPUs (Intel Xeon).", "PBEsol single point of a clean slab, with the search for lower states, in the DFT code (64 atoms): 201 s on 16 vCPUs (AMD EPYC).", "PBEsol states of a free atom in the DFT code (1 atoms): 15 s on 8 vCPUs (AMD EPYC).", "PBEsol single points for the adatom's vibrations in the DFT code, 2 runs (65 atoms): 242 to 342 s each on 16 vCPUs (AMD EPYC, Intel Xeon).", "r²SCAN+rVV10 single point of a clean slab, with the search for lower states, in the DFT code (64 atoms): 384 s on 16 vCPUs (AMD EPYC).", "r²SCAN+rVV10 states of a free atom in the DFT code (1 atoms): 51 s on 8 vCPUs (AMD EPYC).", "r²SCAN+rVV10 points that settle a minimum, and its search for lower states, in the DFT code (65 atoms): 1,686 s on 16 vCPUs (Intel Xeon).", "r²SCAN+rVV10 points that settle a saddle, and its search for lower states, in the DFT code (65 atoms): 1,390 s on 16 vCPUs (Intel Xeon).", "RPBE relaxation of a bulk metal in the DFT code (1 atoms): 8 s on 8 vCPUs (AMD EPYC).", "RPBE relaxation of a clean slab, 2 runs (64 atoms): 83 to 860 s each on 16 vCPUs (Intel Xeon).", "RPBE single point of a clean slab, with the search for lower states, in the DFT code (64 atoms): 512 s on 16 vCPUs (Intel Xeon).", "RPBE states of a free atom in the DFT code (1 atoms): 13 s on 8 vCPUs (AMD EPYC).", "RPBE points that settle a minimum, and its search for lower states, in the DFT code (65 atoms): 529 s on 16 vCPUs (Intel Xeon).", "RPBE points that settle a saddle, and its search for lower states, in the DFT code (65 atoms): 1,313 s on 16 vCPUs (Intel Xeon)."]}